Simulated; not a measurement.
{"material": "amorphous Al₂Sn₂O₇ on GaN", "family": "amorphous insulators on GaN and silicon carbide", "design": {"channel": "GaN", "host": "Al", "guest": "Sn", "share": 0.5, "nitrogen": 0}, "what": "one periodic stack of amorphous Al₂Sn₂O₇ and GaN(0001), with two interfaces", "formula": "Al22Ga120Sn22H18N120O86", "method": "Quenched from the melt with the learned potential PET-MAD, and partly relaxed in r²SCAN with the channel's inner planes held. The barriers use this stack's line-up, HSE06 edges for the channel, and dielectric-dependent PBE0 edges for the vibrating glass. The channel is two mirrored halves, whose backs are capped with hydrogen and face each other across a gap.", "check_against_measurements": {"summary": "Barriers for holes were compared with 18 photoemission values from three groups, mostly of simple oxides on GaN. A change of insulator within one group's values was 0.63 eV off, against 1.03 eV for predicting no change, but among the metal oxides alone it was hardly better than predicting no change. Barriers for electrons failed the same check (1.6 eV off, no better than no change), and oxynitrides, the interface's own dipole and the other properties are unchecked.", "properties": {"barrier for holes": {"bar": "missed, with an error in a change of 0.63 eV, where 0.5 was allowed and predicting no change gives 1.03", "least_change_taken_as_resolved": "0.65 eV"}}, "failed": {"barrier for electrons": "an error in a change of 1.63 eV, against a bar of 0.50 and 1.60 for predicting no change"}}, "known_limit": "Against 12 measured cases on GaN and SiC, ten of this method's conduction edges were within about 0.8 eV, as often high as low. MgO's was about 3 eV too low, and that of an oxide of Al and Ti 1.5 eV too high. So a change in the barrier for electrons between insulators was no better than predicting none.", "caveats": ["By our own rule, a cell is partly crystallised if its cations' strongest Bragg peak is over half a perfect crystal's. Glassy ones have 0.15 to 0.4 of it, and some lie between.", "The hybrid's gaps of these glasses can miss those of real films by about 2 eV either way. Silica's is 9.9 eV against a measured 8.9 (Afanas'ev and Stesmans, 2000), and MgO's barriers on GaN are 2.3 eV for holes and 0.1 for electrons, against a measured 1.2 and 2.8 (Supardan and colleagues, 2019)."], "against_photoemission": "This very pair wasn't compared. In the check's Al₂O₃ on GaN, the insulator's conduction edge over the channel's valence edge is 0.13 eV above the median of 3 series of measurements (whose values span 0.8 eV), and the barrier for holes is within 0.1 eV of the median of 2 series of measurements (whose values span 0.8 eV). In the check's Al₀.₆₄Ti₀.₃₆O₁.₆₈ on GaN, the insulator's conduction edge over the channel's valence edge is 1.55 eV above one group's measured value, and the barrier for holes is 0.66 eV above one group's measured value. This design may miss by another amount.", "quench_ps": 13.8, "partly_crystallised": false, "strongest_bragg_peak_of_the_cations": 0.262, "barriers_ev": {"electrons": 0.866, "holes": 0.317}, "r2scan_gap_at_one_k_point_ev": 1.043, "largest_force_left_ev_angstrom": 0.069, "structure_from_learned_potential": {"lattice_angstrom": [[9.567, 5.524, 0.0], [-9.567, 5.524, 0.0], [0.0, 0.0, 48.384]], "sites_fractional": [["Ga", 0.9961, 0.495, 0.5797], ["Ga", 0.167, 0.8395, 0.5803], ["Ga", 0.9982, 0.9976, 0.5795], ["Ga", 0.1694, 0.3361, 0.58], ["Ga", 0.338, 0.6708, 0.5784], ["Ga", 0.3363, 0.1667, 0.5809], ["Ga", 0.5006, 0.4956, 0.5805], ["Ga", 0.6683, 0.8349, 0.579], ["Ga", 0.4977, 0.9998, 0.5784], ["Ga", 0.666, 0.3353, 0.582], ["Ga", 0.8372, 0.6692, 0.5779], ["Ga", 0.8336, 0.1629, 0.5798], ["N", 0.1653, 0.667, 0.5686], ["N", 0.3332, 0.0018, 0.5656], ["N", 0.1683, 0.1678, 0.5684], ["N", 0.3353, 0.5005, 0.5666], ["N", 0.5027, 0.8358, 0.5652], ["N", 0.5013, 0.3322, 0.5665], ["N", 0.6654, 0.6649, 0.5675], ["N", 0.8339, 0.9996, 0.5654], ["N", 0.6685, 0.1693, 0.5683], ["N", 0.8318, 0.4977, 0.5664], ["N", 0.0019, 0.8354, 0.565], ["N", 0.001, 0.3311, 0.5668], ["Ga", 0.1662, 0.6671, 0.5269], ["Ga", 0.333, 0.0004, 0.526], ["Ga", 0.1672, 0.1666, 0.527], ["Ga", 0.3338, 0.4997, 0.5263], ["Ga", 0.5007, 0.8339, 0.5256], ["Ga", 0.5004, 0.333, 0.5265], ["Ga", 0.6661, 0.6662, 0.5265], ["Ga", 0.8335, 0.9999, 0.5258], ["Ga", 0.6671, 0.1677, 0.5269], ["Ga", 0.8325, 0.499, 0.5263], ["Ga", 0.0007, 0.834, 0.5256], ["Ga", 0.0002, 0.3328, 0.5263], ["N", 0.0, 0.5, 0.513], ["N", 0.1667, 0.8333, 0.513], ["N", 0.0, 0.0, 0.513], ["N", 0.1667, 0.3333, 0.513], ["N", 0.3333, 0.6667, 0.513], ["N", 0.3333, 0.1667, 0.513], ["N", 0.5, 0.5, 0.513], ["N", 0.6667, 0.8333, 0.513], ["N", 0.5, 0.0, 0.513], ["N", 0.6667, 0.3333, 0.513], ["N", 0.8333, 0.6667, 0.513], ["N", 0.8333, 0.1667, 0.513], ["Ga", 0.0, 0.5, 0.4725], ["Ga", 0.1667, 0.8333, 0.4725], ["Ga", 0.0, 0.0, 0.4725], ["Ga", 0.1667, 0.3333, 0.4725], ["Ga", 0.3333, 0.6667, 0.4725], ["Ga", 0.3333, 0.1667, 0.4725], ["Ga", 0.5, 0.5, 0.4725], ["Ga", 0.6667, 0.8333, 0.4725], ["Ga", 0.5, 0.0, 0.4725], ["Ga", 0.6667, 0.3333, 0.4725], ["Ga", 0.8333, 0.6667, 0.4725], ["Ga", 0.8333, 0.1667, 0.4725], ["N", 0.1667, 0.6667, 0.4593], ["N", 0.3333, 1.0, 0.4593], ["N", 0.1667, 0.1667, 0.4593], ["N", 0.3333, 0.5, 0.4593], ["N", 0.5, 0.8333, 0.4593], ["N", 0.5, 0.3333, 0.4593], ["N", 0.6667, 0.6667, 0.4593], ["N", 0.8333, 1.0, 0.4593], ["N", 0.6667, 0.1667, 0.4593], ["N", 0.8333, 0.5, 0.4593], ["N", 0.0, 0.8333, 0.4593], ["N", 1.0, 0.3333, 0.4593], ["Ga", 0.1667, 0.6667, 0.4189], ["Ga", 0.3333, 1.0, 0.4189], ["Ga", 0.1667, 0.1667, 0.4189], ["Ga", 0.3333, 0.5, 0.4189], ["Ga", 0.5, 0.8333, 0.4189], ["Ga", 0.5, 0.3333, 0.4189], ["Ga", 0.6667, 0.6667, 0.4189], ["Ga", 0.8333, 1.0, 0.4189], ["Ga", 0.6667, 0.1667, 0.4189], ["Ga", 0.8333, 0.5, 0.4189], ["Ga", 0.0, 0.8333, 0.4189], ["Ga", 1.0, 0.3333, 0.4189], ["N", 0.0, 0.5, 0.4056], ["N", 0.1667, 0.8333, 0.4056], ["N", 0.0, 0.0, 0.4056], ["N", 0.1667, 0.3333, 0.4056], ["N", 0.3333, 0.6667, 0.4056], ["N", 0.3333, 0.1667, 0.4056], ["N", 0.5, 0.5, 0.4056], ["N", 0.6667, 0.8333, 0.4056], ["N", 0.5, 0.0, 0.4056], ["N", 0.6667, 0.3333, 0.4056], ["N", 0.8333, 0.6667, 0.4056], ["N", 0.8333, 0.1667, 0.4056], ["Ga", 0.0, 0.5, 0.3652], ["Ga", 0.1667, 0.8333, 0.3652], ["Ga", 0.0, 0.0, 0.3652], ["Ga", 0.1667, 0.3333, 0.3652], ["Ga", 0.3333, 0.6667, 0.3652], ["Ga", 0.3333, 0.1667, 0.3652], ["Ga", 0.5, 0.5, 0.3652], ["Ga", 0.6667, 0.8333, 0.3652], ["Ga", 0.5, 0.0, 0.3652], ["Ga", 0.6667, 0.3333, 0.3652], ["Ga", 0.8333, 0.6667, 0.3652], ["Ga", 0.8333, 0.1667, 0.3652], ["N", 0.1667, 0.6667, 0.352], ["N", 0.3333, 1.0, 0.352], ["N", 0.1667, 0.1667, 0.352], ["N", 0.3333, 0.5, 0.352], ["N", 0.5, 0.8333, 0.352], ["N", 0.5, 0.3333, 0.352], ["N", 0.6667, 0.6667, 0.352], ["N", 0.8333, 1.0, 0.352], ["N", 0.6667, 0.1667, 0.352], ["N", 0.8333, 0.5, 0.352], ["N", 0.0, 0.8333, 0.352], ["N", 1.0, 0.3333, 0.352], ["H", 0.3333, 1.0, 0.3309], ["H", 0.1667, 0.1667, 0.3309], ["H", 0.3333, 0.5, 0.3309], ["H", 0.5, 0.8333, 0.3309], ["H", 0.6667, 0.6667, 0.3309], ["H", 0.6667, 0.1667, 0.3309], ["H", 0.8333, 0.5, 0.3309], ["H", 0.0, 0.8333, 0.3309], ["H", 1.0, 0.3333, 0.3309], ["Ga", 0.0032, 0.4992, 0.9994], ["Ga", 0.1674, 0.8324, 0.0024], ["Ga", 0.0022, 0.9977, 0.9982], ["Ga", 0.1676, 0.3332, 0.0017], ["Ga", 0.3384, 0.6672, 1.0], ["Ga", 0.3343, 0.1671, 0.002], ["Ga", 0.5044, 0.5023, 0.0006], ["Ga", 0.6735, 0.839, 0.002], ["Ga", 0.497, 0.9952, 0.9996], ["Ga", 0.6654, 0.3307, 0.9982], ["Ga", 0.8356, 0.6638, 0.9988], ["Ga", 0.8364, 0.1657, 0.9975], ["N", 0.1697, 0.6634, 0.0136], ["N", 0.3356, 0.0014, 0.0142], ["N", 0.1667, 0.1649, 0.0136], ["N", 0.3361, 0.4995, 0.0132], ["N", 0.5031, 0.8352, 0.0141], ["N", 0.5027, 0.335, 0.0134], ["N", 0.6723, 0.669, 0.0134], ["N", 0.8411, 0.0051, 0.0131], ["N", 0.6674, 0.1646, 0.0112], ["N", 0.8331, 0.4957, 0.0122], ["N", 0.997, 0.8309, 0.0132], ["N", 0.9991, 0.3317, 0.0131], ["Ga", 0.167, 0.6654, 0.0537], ["Ga", 0.3342, 0.0003, 0.0542], ["Ga", 0.1661, 0.1658, 0.0538], ["Ga", 0.3339, 0.5003, 0.0537], ["Ga", 0.5002, 0.8338, 0.0539], ["Ga", 0.501, 0.3339, 0.0537], ["Ga", 0.6681, 0.6671, 0.0537], ["Ga", 0.8353, 0.0017, 0.0534], ["Ga", 0.6672, 0.1665, 0.0526], ["Ga", 0.8332, 0.4993, 0.053], ["Ga", 0.9987, 0.8332, 0.0535], ["Ga", 0.9991, 0.3329, 0.0534], ["N", 0.0, 0.5, 0.0669], ["N", 0.1667, 0.8333, 0.0669], ["N", 0.0, 0.0, 0.0669], ["N", 0.1667, 0.3333, 0.0669], ["N", 0.3333, 0.6667, 0.0669], ["N", 0.3333, 0.1667, 0.0669], ["N", 0.5, 0.5, 0.0669], ["N", 0.6667, 0.8333, 0.0669], ["N", 0.5, 0.0, 0.0669], ["N", 0.6667, 0.3333, 0.0669], ["N", 0.8333, 0.6667, 0.0669], ["N", 0.8333, 0.1667, 0.0669], ["Ga", 0.0, 0.5, 0.1074], ["Ga", 0.1667, 0.8333, 0.1074], ["Ga", 0.0, 0.0, 0.1074], ["Ga", 0.1667, 0.3333, 0.1074], ["Ga", 0.3333, 0.6667, 0.1074], ["Ga", 0.3333, 0.1667, 0.1074], ["Ga", 0.5, 0.5, 0.1074], ["Ga", 0.6667, 0.8333, 0.1074], ["Ga", 0.5, 0.0, 0.1074], ["Ga", 0.6667, 0.3333, 0.1074], ["Ga", 0.8333, 0.6667, 0.1074], ["Ga", 0.8333, 0.1667, 0.1074], ["N", 0.1667, 0.6667, 0.1206], ["N", 0.3333, 1.0, 0.1206], ["N", 0.1667, 0.1667, 0.1206], ["N", 0.3333, 0.5, 0.1206], ["N", 0.5, 0.8333, 0.1206], ["N", 0.5, 0.3333, 0.1206], ["N", 0.6667, 0.6667, 0.1206], ["N", 0.8333, 1.0, 0.1206], ["N", 0.6667, 0.1667, 0.1206], ["N", 0.8333, 0.5, 0.1206], ["N", 0.0, 0.8333, 0.1206], ["N", 1.0, 0.3333, 0.1206], ["Ga", 0.1667, 0.6667, 0.161], ["Ga", 0.3333, 1.0, 0.161], ["Ga", 0.1667, 0.1667, 0.161], ["Ga", 0.3333, 0.5, 0.161], ["Ga", 0.5, 0.8333, 0.161], ["Ga", 0.5, 0.3333, 0.161], ["Ga", 0.6667, 0.6667, 0.161], ["Ga", 0.8333, 1.0, 0.161], ["Ga", 0.6667, 0.1667, 0.161], ["Ga", 0.8333, 0.5, 0.161], ["Ga", 0.0, 0.8333, 0.161], ["Ga", 1.0, 0.3333, 0.161], ["N", 0.0, 0.5, 0.1743], ["N", 0.1667, 0.8333, 0.1743], ["N", 0.0, 0.0, 0.1743], ["N", 0.1667, 0.3333, 0.1743], ["N", 0.3333, 0.6667, 0.1743], ["N", 0.3333, 0.1667, 0.1743], ["N", 0.5, 0.5, 0.1743], ["N", 0.6667, 0.8333, 0.1743], ["N", 0.5, 0.0, 0.1743], ["N", 0.6667, 0.3333, 0.1743], ["N", 0.8333, 0.6667, 0.1743], ["N", 0.8333, 0.1667, 0.1743], ["Ga", 0.0, 0.5, 0.2147], ["Ga", 0.1667, 0.8333, 0.2147], ["Ga", 0.0, 0.0, 0.2147], ["Ga", 0.1667, 0.3333, 0.2147], ["Ga", 0.3333, 0.6667, 0.2147], ["Ga", 0.3333, 0.1667, 0.2147], ["Ga", 0.5, 0.5, 0.2147], ["Ga", 0.6667, 0.8333, 0.2147], ["Ga", 0.5, 0.0, 0.2147], ["Ga", 0.6667, 0.3333, 0.2147], ["Ga", 0.8333, 0.6667, 0.2147], ["Ga", 0.8333, 0.1667, 0.2147], ["N", 0.1667, 0.6667, 0.2279], ["N", 0.3333, 1.0, 0.2279], ["N", 0.1667, 0.1667, 0.2279], ["N", 0.3333, 0.5, 0.2279], ["N", 0.5, 0.8333, 0.2279], ["N", 0.5, 0.3333, 0.2279], ["N", 0.6667, 0.6667, 0.2279], ["N", 0.8333, 1.0, 0.2279], ["N", 0.6667, 0.1667, 0.2279], ["N", 0.8333, 0.5, 0.2279], ["N", 0.0, 0.8333, 0.2279], ["N", 1.0, 0.3333, 0.2279], ["H", 0.3333, 1.0, 0.249], ["H", 0.1667, 0.1667, 0.249], ["H", 0.3333, 0.5, 0.249], ["H", 0.5, 0.8333, 0.249], ["H", 0.6667, 0.6667, 0.249], ["H", 0.6667, 0.1667, 0.249], ["H", 0.8333, 0.5, 0.249], ["H", 0.0, 0.8333, 0.249], ["H", 1.0, 0.3333, 0.249], ["O", 0.5385, 0.8262, 0.9241], ["Sn", 0.1168, 0.4789, 0.7051], ["Al", 0.506, 0.8429, 0.6317], ["O", 0.4652, 0.4565, 0.6186], ["Al", 0.4094, 0.4851, 0.6906], ["Al", 0.9979, 0.9798, 0.9226], ["O", 0.1801, 0.3736, 0.6192], ["O", 0.5766, 0.6027, 0.707], ["O", 0.9603, 0.6995, 0.8116], ["Al", 0.1561, 0.3138, 0.8862], ["Sn", 0.6456, 0.6187, 0.7486], ["O", 0.53, 0.4604, 0.771], ["O", 0.036, 0.0187, 0.9605], ["O", 0.4609, 0.9634, 0.6154], ["O", 0.8399, 0.9765, 0.915], ["O", 0.6977, 0.2942, 0.7522], ["O", 0.9452, 0.1103, 0.663], ["O", 0.6668, 0.8597, 0.6168], ["O", 0.3887, 0.6909, 0.9632], ["Sn", 0.0535, 0.6874, 0.9392], ["Al", 0.0117, 0.3343, 0.9465], ["O", 0.0041, 0.1784, 0.8691], ["Sn", 0.8183, 0.1032, 0.8825], ["Al", 0.0031, 0.8411, 0.6353], ["O", 0.5355, 0.5396, 0.9628], ["O", 0.1957, 0.6796, 0.7076], ["O", 0.7895, 0.0569, 0.7556], ["O", 0.3957, 0.6601, 0.8787], ["Sn", 0.9895, 0.465, 0.8804], ["O", 0.1451, 0.1054, 0.7184], ["Sn", 0.1453, 0.0507, 0.7609], ["O", 0.9447, 0.5658, 0.7674], ["O", 0.8299, 0.7546, 0.7664], ["O", 0.0289, 0.8425, 0.914], ["Al", 0.599, 0.9612, 0.8372], ["O", 0.3301, 0.3562, 0.8826], ["Sn", 0.9866, 0.9892, 0.6909], ["O", 0.0673, 0.3708, 0.9124], ["O", 0.4413, 0.1133, 0.9132], ["O", 0.6703, 0.0737, 0.9112], ["Al", 0.3388, 0.0022, 0.6351], ["O", 0.4003, 0.3347, 0.6709], ["O", 0.5777, 0.9835, 0.7189], ["Sn", 0.4841, 0.9774, 0.6856], ["Al", 0.1864, 0.1841, 0.9495], ["O", 0.7096, 0.7725, 0.8157], ["O", 0.8651, 0.4227, 0.844], ["Al", 0.7155, 0.9882, 0.9372], ["O", 0.9244, 0.5764, 0.9074], ["O", 0.3166, 0.9735, 0.7076], ["O", 0.0085, 0.7005, 0.657], ["O", 0.7005, 0.0115, 0.8061], ["O", 0.5995, 0.9299, 0.6611], ["O", 0.851, 0.1698, 0.9585], ["O", 0.8464, 0.6359, 0.9599], ["Sn", 0.3348, 0.1585, 0.6958], ["Sn", 0.9747, 0.5156, 0.8081], ["O", 0.0131, 0.4882, 0.9609], ["Sn", 0.6723, 0.5097, 0.9377], ["O", 0.1223, 0.8662, 0.7602], ["O", 0.6027, 0.3947, 0.905], ["O", 0.1013, 0.6765, 0.8677], ["O", 0.8717, 0.7488, 0.8654], ["Al", 0.6743, 0.3138, 0.8317], ["Al", 0.9933, 0.7341, 0.8842], ["O", 0.8778, 0.6805, 0.6146], ["O", 0.6227, 0.7876, 0.7548], ["O", 0.3721, 0.1688, 0.6185], ["Al", 0.3517, 0.5163, 0.6315], ["Sn", 0.2725, 0.6671, 0.8494], ["O", 0.3342, 0.1772, 0.9629], ["O", 0.8549, 0.8377, 0.6593], ["O", 0.9481, 0.4374, 0.6168], ["Al", 0.4975, 0.4008, 0.8754], ["O", 0.6999, 0.4664, 0.8146], ["Sn", 0.1516, 0.8063, 0.6878], ["O", 0.1343, 0.1534, 0.9155], ["Al", 0.468, 0.1488, 0.9476], ["Al", 0.9743, 0.7344, 0.7752], ["O", 0.6873, 0.8562, 0.9642], ["Al", 0.843, 0.4554, 0.7403], ["Sn", 0.7769, 0.674, 0.6914], ["O", 0.964, 0.9643, 0.6166], ["O", 0.3166, 0.8606, 0.6593], ["Sn", 0.7463, 0.1785, 0.78], ["O", 0.6638, 0.1312, 0.8539], ["O", 0.1489, 0.4571, 0.8636], ["O", 0.3822, 0.6758, 0.6156], ["O", 0.9957, 0.0359, 0.7845], ["O", 0.5965, 0.5725, 0.8606], ["O", 0.4586, 0.2696, 0.7254], ["O", 0.0219, 0.4311, 0.6677], ["Al", 0.8264, 0.9706, 0.6371], ["O", 0.598, 0.2056, 0.8005], ["O", 0.6324, 0.6586, 0.9188], ["Sn", 0.5123, 0.2752, 0.7658], ["O", 0.1722, 0.8303, 0.9658], ["O", 0.8194, 0.2982, 0.8933], ["O", 0.1764, 0.6065, 0.8133], ["O", 0.2558, 0.4224, 0.7103], ["O", 0.922, 0.3287, 0.7933], ["O", 0.7995, 0.8925, 0.7096], ["Sn", 0.7715, 0.6503, 0.8318], ["Sn", 0.6083, 0.204, 0.8903], ["O", 0.4608, 0.1348, 0.6636], ["O", 0.6226, 0.3154, 0.9597], ["O", 0.4244, 0.8494, 0.8367], ["O", 0.1481, 0.991, 0.667], ["O", 0.321, 0.1648, 0.7796], ["O", 0.7135, 0.5097, 0.666], ["O", 0.7681, 0.5542, 0.7257], ["O", 0.6601, 0.3646, 0.6205], ["O", 0.688, 0.9122, 0.8636], ["O", 0.1702, 0.8921, 0.6167], ["O", 0.1518, 0.3147, 0.9633], ["Al", 0.4928, 0.3228, 0.6392], ["O", 0.9787, 0.804, 0.7048], ["Sn", 0.8519, 0.5201, 0.6391], ["Sn", 0.9967, 0.2931, 0.6408], ["Al", 0.547, 0.7, 0.9471], ["O", 0.388, 0.5765, 0.6641], ["O", 0.5512, 0.2894, 0.8584], ["Sn", 0.7891, 0.9071, 0.7851], ["Sn", 0.5916, 0.7264, 0.8826], ["Al", 0.3859, 0.8207, 0.9393], ["O", 0.4733, 0.9944, 0.9607], ["Al", 0.6889, 0.9293, 0.7302], ["O", 0.8516, 0.1399, 0.6177], ["O", 0.2326, 0.7368, 0.921], ["O", 0.9377, 0.3958, 0.7227]]}, "structure_after_r2scan": {"lattice_angstrom": [[9.567, 5.524, 0.0], [-9.567, 5.524, 0.0], [0.0, 0.0, 48.384]], "sites_fractional": [["Ga", 0.9947, 0.4933, 0.5798], ["Ga", 0.1641, 0.8371, 0.5804], ["Ga", 0.9958, 0.9952, 0.5794], ["Ga", 0.1677, 0.3347, 0.5798], ["Ga", 0.3361, 0.6688, 0.5783], ["Ga", 0.3346, 0.1658, 0.5812], ["Ga", 0.4989, 0.4939, 0.5808], ["Ga", 0.6661, 0.8344, 0.5793], ["Ga", 0.4945, 0.9974, 0.579], ["Ga", 0.6626, 0.3317, 0.5808], ["Ga", 0.8357, 0.6682, 0.578], ["Ga", 0.8319, 0.1616, 0.5796], ["N", 0.1636, 0.6653, 0.5686], ["N", 0.3307, 0.0003, 0.5659], ["N", 0.1662, 0.1661, 0.5684], ["N", 0.3341, 0.4989, 0.5666], ["N", 0.5007, 0.8347, 0.5653], ["N", 0.4986, 0.3308, 0.5663], ["N", 0.6639, 0.6643, 0.5678], ["N", 0.832, 0.9981, 0.5654], ["N", 0.6657, 0.1659, 0.568], ["N", 0.8304, 0.4964, 0.5665], ["N", 1.0, 0.8335, 0.5649], ["N", 0.9995, 0.3301, 0.5667], ["Ga", 0.166, 0.667, 0.5269], ["Ga", 0.3328, 0.0003, 0.5262], ["Ga", 0.167, 0.1664, 0.527], ["Ga", 0.3338, 0.4996, 0.5263], ["Ga", 0.5006, 0.8341, 0.5257], ["Ga", 0.4997, 0.3328, 0.5264], ["Ga", 0.6658, 0.6662, 0.5267], ["Ga", 0.8333, 0.9997, 0.5258], ["Ga", 0.6665, 0.1668, 0.5268], ["Ga", 0.8326, 0.4991, 0.5262], ["Ga", 0.0005, 0.8338, 0.5256], ["Ga", 0.0001, 0.3328, 0.5263], ["N", 0.0, 0.5, 0.513], ["N", 0.1667, 0.8333, 0.513], ["N", 0.0, 0.0, 0.513], ["N", 0.1667, 0.3333, 0.513], ["N", 0.3333, 0.6667, 0.513], ["N", 0.3333, 0.1667, 0.513], ["N", 0.5, 0.5, 0.513], ["N", 0.6667, 0.8333, 0.513], ["N", 0.5, 0.0, 0.513], ["N", 0.6667, 0.3333, 0.513], ["N", 0.8333, 0.6667, 0.513], ["N", 0.8333, 0.1667, 0.513], ["Ga", 0.0, 0.5, 0.4725], ["Ga", 0.1667, 0.8333, 0.4725], ["Ga", 0.0, 0.0, 0.4725], ["Ga", 0.1667, 0.3333, 0.4725], ["Ga", 0.3333, 0.6667, 0.4725], ["Ga", 0.3333, 0.1667, 0.4725], ["Ga", 0.5, 0.5, 0.4725], ["Ga", 0.6667, 0.8333, 0.4725], ["Ga", 0.5, 0.0, 0.4725], ["Ga", 0.6667, 0.3333, 0.4725], ["Ga", 0.8333, 0.6667, 0.4725], ["Ga", 0.8333, 0.1667, 0.4725], ["N", 0.1667, 0.6667, 0.4593], ["N", 0.3333, 1.0, 0.4593], ["N", 0.1667, 0.1667, 0.4593], ["N", 0.3333, 0.5, 0.4593], ["N", 0.5, 0.8333, 0.4593], ["N", 0.5, 0.3333, 0.4593], ["N", 0.6667, 0.6667, 0.4593], ["N", 0.8333, 1.0, 0.4593], ["N", 0.6667, 0.1667, 0.4593], ["N", 0.8333, 0.5, 0.4593], ["N", 0.0, 0.8333, 0.4593], ["N", 1.0, 0.3333, 0.4593], ["Ga", 0.1667, 0.6667, 0.4189], ["Ga", 0.3333, 1.0, 0.4189], ["Ga", 0.1667, 0.1667, 0.4189], ["Ga", 0.3333, 0.5, 0.4189], ["Ga", 0.5, 0.8333, 0.4189], ["Ga", 0.5, 0.3333, 0.4189], ["Ga", 0.6667, 0.6667, 0.4189], ["Ga", 0.8333, 1.0, 0.4189], ["Ga", 0.6667, 0.1667, 0.4189], ["Ga", 0.8333, 0.5, 0.4189], ["Ga", 0.0, 0.8333, 0.4189], ["Ga", 1.0, 0.3333, 0.4189], ["N", 0.0, 0.5, 0.4056], ["N", 0.1667, 0.8333, 0.4056], ["N", 0.0, 0.0, 0.4056], ["N", 0.1667, 0.3333, 0.4056], ["N", 0.3333, 0.6667, 0.4056], ["N", 0.3333, 0.1667, 0.4056], ["N", 0.5, 0.5, 0.4056], ["N", 0.6667, 0.8333, 0.4056], ["N", 0.5, 0.0, 0.4056], ["N", 0.6667, 0.3333, 0.4056], ["N", 0.8333, 0.6667, 0.4056], ["N", 0.8333, 0.1667, 0.4056], ["Ga", 0.0, 0.5, 0.3652], ["Ga", 0.1667, 0.8333, 0.3652], ["Ga", 0.0, 0.0, 0.3652], ["Ga", 0.1667, 0.3333, 0.3652], ["Ga", 0.3333, 0.6667, 0.3652], ["Ga", 0.3333, 0.1667, 0.3652], ["Ga", 0.5, 0.5, 0.3652], ["Ga", 0.6667, 0.8333, 0.3652], ["Ga", 0.5, 0.0, 0.3652], ["Ga", 0.6667, 0.3333, 0.3652], ["Ga", 0.8333, 0.6667, 0.3652], ["Ga", 0.8333, 0.1667, 0.3652], ["N", 0.1667, 0.6667, 0.352], ["N", 0.3333, 1.0, 0.352], ["N", 0.1667, 0.1667, 0.352], ["N", 0.3333, 0.5, 0.352], ["N", 0.5, 0.8333, 0.352], ["N", 0.5, 0.3333, 0.352], ["N", 0.6667, 0.6667, 0.352], ["N", 0.8333, 1.0, 0.352], ["N", 0.6667, 0.1667, 0.352], ["N", 0.8333, 0.5, 0.352], ["N", 0.0, 0.8333, 0.352], ["N", 1.0, 0.3333, 0.352], ["H", 0.3333, 1.0, 0.3309], ["H", 0.1667, 0.1667, 0.3309], ["H", 0.3333, 0.5, 0.3309], ["H", 0.5, 0.8333, 0.3309], ["H", 0.6667, 0.6667, 0.3309], ["H", 0.6667, 0.1667, 0.3309], ["H", 0.8333, 0.5, 0.3309], ["H", 0.0, 0.8333, 0.3309], ["H", 1.0, 0.3333, 0.3309], ["Ga", 0.0021, 0.5016, 0.9996], ["Ga", 0.1658, 0.834, 0.0023], ["Ga", 0.002, 0.9988, 0.9986], ["Ga", 0.1678, 0.3356, 0.0016], ["Ga", 0.3376, 0.6692, 0.0003], ["Ga", 0.3337, 0.1687, 0.0019], ["Ga", 0.5036, 0.504, 0.0003], ["Ga", 0.6713, 0.841, 0.0017], ["Ga", 0.4945, 0.9948, 0.9992], ["Ga", 0.6635, 0.3314, 0.9976], ["Ga", 0.834, 0.6649, 0.999], ["Ga", 0.8375, 0.1695, 0.999], ["N", 0.169, 0.6655, 0.0136], ["N", 0.3344, 0.0027, 0.0141], ["N", 0.1663, 0.167, 0.0136], ["N", 0.3357, 0.5012, 0.0133], ["N", 0.5024, 0.8369, 0.0143], ["N", 0.5022, 0.3367, 0.0133], ["N", 0.6715, 0.6717, 0.0132], ["N", 0.84, 0.006, 0.0131], ["N", 0.666, 0.1653, 0.0111], ["N", 0.8314, 0.4963, 0.0122], ["N", 0.9955, 0.8318, 0.0135], ["N", 0.0004, 0.3351, 0.0134], ["Ga", 0.167, 0.6659, 0.0537], ["Ga", 0.334, 0.0004, 0.054], ["Ga", 0.1661, 0.1661, 0.0537], ["Ga", 0.334, 0.5005, 0.0536], ["Ga", 0.5002, 0.8342, 0.054], ["Ga", 0.5009, 0.3342, 0.0535], ["Ga", 0.668, 0.6676, 0.0535], ["Ga", 0.835, 0.0014, 0.0534], ["Ga", 0.6664, 0.1665, 0.0525], ["Ga", 0.8328, 0.4992, 0.0529], ["Ga", 0.9984, 0.8331, 0.0536], ["Ga", 0.9996, 0.3336, 0.0536], ["N", 0.0, 0.5, 0.0669], ["N", 0.1667, 0.8333, 0.0669], ["N", 0.0, 0.0, 0.0669], ["N", 0.1667, 0.3333, 0.0669], ["N", 0.3333, 0.6667, 0.0669], ["N", 0.3333, 0.1667, 0.0669], ["N", 0.5, 0.5, 0.0669], ["N", 0.6667, 0.8333, 0.0669], ["N", 0.5, 0.0, 0.0669], ["N", 0.6667, 0.3333, 0.0669], ["N", 0.8333, 0.6667, 0.0669], ["N", 0.8333, 0.1667, 0.0669], ["Ga", 0.0, 0.5, 0.1074], ["Ga", 0.1667, 0.8333, 0.1074], ["Ga", 0.0, 0.0, 0.1074], ["Ga", 0.1667, 0.3333, 0.1074], ["Ga", 0.3333, 0.6667, 0.1074], ["Ga", 0.3333, 0.1667, 0.1074], ["Ga", 0.5, 0.5, 0.1074], ["Ga", 0.6667, 0.8333, 0.1074], ["Ga", 0.5, 0.0, 0.1074], ["Ga", 0.6667, 0.3333, 0.1074], ["Ga", 0.8333, 0.6667, 0.1074], ["Ga", 0.8333, 0.1667, 0.1074], ["N", 0.1667, 0.6667, 0.1206], ["N", 0.3333, 1.0, 0.1206], ["N", 0.1667, 0.1667, 0.1206], ["N", 0.3333, 0.5, 0.1206], ["N", 0.5, 0.8333, 0.1206], ["N", 0.5, 0.3333, 0.1206], ["N", 0.6667, 0.6667, 0.1206], ["N", 0.8333, 1.0, 0.1206], ["N", 0.6667, 0.1667, 0.1206], ["N", 0.8333, 0.5, 0.1206], ["N", 0.0, 0.8333, 0.1206], ["N", 1.0, 0.3333, 0.1206], ["Ga", 0.1667, 0.6667, 0.161], ["Ga", 0.3333, 1.0, 0.161], ["Ga", 0.1667, 0.1667, 0.161], ["Ga", 0.3333, 0.5, 0.161], ["Ga", 0.5, 0.8333, 0.161], ["Ga", 0.5, 0.3333, 0.161], ["Ga", 0.6667, 0.6667, 0.161], ["Ga", 0.8333, 1.0, 0.161], ["Ga", 0.6667, 0.1667, 0.161], ["Ga", 0.8333, 0.5, 0.161], ["Ga", 0.0, 0.8333, 0.161], ["Ga", 1.0, 0.3333, 0.161], ["N", 0.0, 0.5, 0.1743], ["N", 0.1667, 0.8333, 0.1743], ["N", 0.0, 0.0, 0.1743], ["N", 0.1667, 0.3333, 0.1743], ["N", 0.3333, 0.6667, 0.1743], ["N", 0.3333, 0.1667, 0.1743], ["N", 0.5, 0.5, 0.1743], ["N", 0.6667, 0.8333, 0.1743], ["N", 0.5, 0.0, 0.1743], ["N", 0.6667, 0.3333, 0.1743], ["N", 0.8333, 0.6667, 0.1743], ["N", 0.8333, 0.1667, 0.1743], ["Ga", 0.0, 0.5, 0.2147], ["Ga", 0.1667, 0.8333, 0.2147], ["Ga", 0.0, 0.0, 0.2147], ["Ga", 0.1667, 0.3333, 0.2147], ["Ga", 0.3333, 0.6667, 0.2147], ["Ga", 0.3333, 0.1667, 0.2147], ["Ga", 0.5, 0.5, 0.2147], ["Ga", 0.6667, 0.8333, 0.2147], ["Ga", 0.5, 0.0, 0.2147], ["Ga", 0.6667, 0.3333, 0.2147], ["Ga", 0.8333, 0.6667, 0.2147], ["Ga", 0.8333, 0.1667, 0.2147], ["N", 0.1667, 0.6667, 0.2279], ["N", 0.3333, 1.0, 0.2279], ["N", 0.1667, 0.1667, 0.2279], ["N", 0.3333, 0.5, 0.2279], ["N", 0.5, 0.8333, 0.2279], ["N", 0.5, 0.3333, 0.2279], ["N", 0.6667, 0.6667, 0.2279], ["N", 0.8333, 1.0, 0.2279], ["N", 0.6667, 0.1667, 0.2279], ["N", 0.8333, 0.5, 0.2279], ["N", 0.0, 0.8333, 0.2279], ["N", 1.0, 0.3333, 0.2279], ["H", 0.3333, 1.0, 0.249], ["H", 0.1667, 0.1667, 0.249], ["H", 0.3333, 0.5, 0.249], ["H", 0.5, 0.8333, 0.249], ["H", 0.6667, 0.6667, 0.249], ["H", 0.6667, 0.1667, 0.249], ["H", 0.8333, 0.5, 0.249], ["H", 0.0, 0.8333, 0.249], ["H", 1.0, 0.3333, 0.249], ["O", 0.5086, 0.7961, 0.9205], ["Sn", 0.1193, 0.4846, 0.7063], ["Al", 0.5001, 0.8394, 0.632], ["O", 0.465, 0.4556, 0.6189], ["Al", 0.4121, 0.4943, 0.6904], ["Al", 0.9974, 0.9825, 0.9227], ["O", 0.1794, 0.3721, 0.6191], ["O", 0.587, 0.6161, 0.7039], ["O", 0.9391, 0.7017, 0.8123], ["Al", 0.1368, 0.3161, 0.8838], ["Sn", 0.6486, 0.6385, 0.7455], ["O", 0.5214, 0.4809, 0.767], ["O", 0.032, 0.0224, 0.9609], ["O", 0.4522, 0.9588, 0.616], ["O", 0.8402, 0.9803, 0.9164], ["O", 0.6942, 0.3061, 0.7545], ["O", 0.9471, 0.1091, 0.6613], ["O", 0.6628, 0.8637, 0.6171], ["O", 0.3858, 0.6934, 0.9638], ["Sn", 0.0422, 0.687, 0.9394], ["Al", 0.0158, 0.3428, 0.9463], ["O", 0.9808, 0.1726, 0.8697], ["Sn", 0.7952, 0.089, 0.8837], ["Al", 0.9959, 0.8391, 0.6365], ["O", 0.5351, 0.5429, 0.9629], ["O", 0.1905, 0.6849, 0.7071], ["O", 0.776, 0.0735, 0.758], ["O", 0.3643, 0.6346, 0.8765], ["Sn", 0.9635, 0.459, 0.8803], ["O", 0.1457, 0.1114, 0.7169], ["Sn", 0.1374, 0.059, 0.7611], ["O", 0.9359, 0.5739, 0.7683], ["O", 0.8229, 0.765, 0.7662], ["O", 0.0216, 0.8414, 0.9143], ["Al", 0.5822, 0.9503, 0.8388], ["O", 0.3082, 0.3524, 0.8802], ["Sn", 0.9789, 0.9909, 0.6909], ["O", 0.0559, 0.3734, 0.9117], ["O", 0.4283, 0.1007, 0.9131], ["O", 0.6632, 0.067, 0.9154], ["Al", 0.3281, 0.9987, 0.6352], ["O", 0.3946, 0.3378, 0.6714], ["O", 0.5744, 0.0084, 0.7189], ["Sn", 0.4693, 0.9747, 0.686], ["Al", 0.1839, 0.1861, 0.9494], ["O", 0.6976, 0.7857, 0.8151], ["O", 0.8346, 0.4318, 0.8442], ["Al", 0.7424, 0.0154, 0.9407], ["O", 0.9001, 0.5736, 0.9085], ["O", 0.305, 0.9785, 0.7079], ["O", 0.9719, 0.6806, 0.6612], ["O", 0.683, 0.0151, 0.8077], ["O", 0.5804, 0.9203, 0.6625], ["O", 0.8588, 0.1786, 0.96], ["O", 0.841, 0.6351, 0.9603], ["Sn", 0.3395, 0.1711, 0.6977], ["Sn", 0.9599, 0.5231, 0.8092], ["O", 0.0101, 0.4905, 0.9611], ["Sn", 0.671, 0.5119, 0.9363], ["O", 0.1142, 0.875, 0.7618], ["O", 0.5749, 0.3844, 0.906], ["O", 0.0794, 0.6704, 0.8686], ["O", 0.8619, 0.7573, 0.8655], ["Al", 0.6514, 0.3382, 0.8308], ["Al", 0.9749, 0.7325, 0.8846], ["O", 0.874, 0.6763, 0.615], ["O", 0.6214, 0.8047, 0.7525], ["O", 0.3663, 0.1667, 0.6189], ["Al", 0.3501, 0.5141, 0.6315], ["Sn", 0.25, 0.6631, 0.8495], ["O", 0.331, 0.1779, 0.9629], ["O", 0.8393, 0.8318, 0.6596], ["O", 0.9505, 0.4387, 0.6174], ["Al", 0.4776, 0.3984, 0.8755], ["O", 0.6637, 0.4812, 0.8139], ["Sn", 0.1387, 0.8096, 0.6889], ["O", 0.1317, 0.1535, 0.9158], ["Al", 0.4625, 0.146, 0.9473], ["Al", 0.9637, 0.7422, 0.7762], ["O", 0.6758, 0.8652, 0.9637], ["Al", 0.8413, 0.4604, 0.7412], ["Sn", 0.7805, 0.6574, 0.688], ["O", 0.9555, 0.956, 0.6161], ["O", 0.3004, 0.8605, 0.6602], ["Sn", 0.7292, 0.1857, 0.7835], ["O", 0.6435, 0.1108, 0.8581], ["O", 0.1154, 0.448, 0.8611], ["O", 0.3802, 0.6733, 0.6154], ["O", 0.9852, 0.0459, 0.7835], ["O", 0.5821, 0.5735, 0.8624], ["O", 0.4705, 0.2851, 0.7252], ["O", 0.0246, 0.4233, 0.6692], ["Al", 0.8246, 0.9692, 0.6365], ["O", 0.5812, 0.219, 0.8019], ["O", 0.6348, 0.6621, 0.9192], ["Sn", 0.511, 0.2982, 0.7664], ["O", 0.1583, 0.831, 0.9658], ["O", 0.7986, 0.2949, 0.8947], ["O", 0.1603, 0.616, 0.813], ["O", 0.2655, 0.4384, 0.712], ["O", 0.9054, 0.3333, 0.7967], ["O", 0.8108, 0.9413, 0.7111], ["Sn", 0.7535, 0.6625, 0.8327], ["Sn", 0.5912, 0.1991, 0.8899], ["O", 0.4527, 0.1369, 0.6641], ["O", 0.6183, 0.3131, 0.9594], ["O", 0.4061, 0.8455, 0.8382], ["O", 0.1206, 0.967, 0.6645], ["O", 0.3159, 0.1808, 0.7778], ["O", 0.6894, 0.4859, 0.6635], ["O", 0.7681, 0.5558, 0.7244], ["O", 0.6542, 0.354, 0.6191], ["O", 0.6699, 0.8975, 0.8649], ["O", 0.1606, 0.8815, 0.6171], ["O", 0.1535, 0.3203, 0.963], ["Al", 0.4936, 0.3217, 0.6404], ["O", 0.9659, 0.8078, 0.7063], ["Sn", 0.8386, 0.5089, 0.6375], ["Sn", 0.9973, 0.2922, 0.6409], ["Al", 0.543, 0.7011, 0.9467], ["O", 0.3833, 0.5786, 0.6637], ["O", 0.5325, 0.2867, 0.8586], ["Sn", 0.7773, 0.9182, 0.7845], ["Sn", 0.5592, 0.717, 0.8851], ["Al", 0.3763, 0.8142, 0.9386], ["O", 0.4625, 0.9891, 0.9607], ["Al", 0.6887, 0.9573, 0.7304], ["O", 0.8509, 0.1412, 0.6174], ["O", 0.2186, 0.7295, 0.9217], ["O", 0.9416, 0.404, 0.7245]]}, "definitions": "The barrier for holes is the channel's valence edge less the insulator's, and that for electrons is the insulator's conduction edge less the channel's. By our own rule, the glass's valence edge passes over one filled level for every 20 anions, which in oxides usually puts it 0.2 to 0.7 eV under the highest, and with nitrogen can put it further. Its conduction edge passes over up to as many empty levels that are spread over fewer than ten atoms.", "run_times": ["r²SCAN and HSE06 on the channel's crystal (4 atoms): 11 s on 16 vCPUs (Intel Xeon).", "melt, quench and vibrations of the glass with PET-MAD, 6 runs (121 atoms): 2,527 to 3,013 s each on 4 vCPUs (AMD EPYC).", "r²SCAN relaxation of the glass in the DFT code, 6 runs (121 atoms): 102 to 208 s each on 16 vCPUs (AMD EPYC, Intel Xeon).", "levels of the glass in the DFT code, once with HSE06 and twice with dielectric-dependent PBE0, 6 runs (121 atoms): 276 to 430 s each on 16 vCPUs (AMD EPYC, Intel Xeon).", "melt and quench of the insulator on the channel with PET-MAD, 10 runs (298 atoms): 1,050 to 1,545 s each on 16 vCPUs (AMD EPYC).", "r²SCAN relaxation of the stack in the DFT code, 10 runs (388 atoms): 325 to 689 s each on 16 vCPUs (AMD EPYC, Intel Xeon)."]}